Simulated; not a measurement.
{"material": "amorphous Zr₀.₈Hf₀.₂O₂ on Ga₂AsSb", "family": "amorphous insulators on silicon, germanium and other cubic channels", "design": {"channel": "Ga2AsSb", "host": "Zr", "guest": "Hf", "share": 0.2, "nitrogen": 0}, "what": "one periodic stack of amorphous Zr₀.₈Hf₀.₂O₂ and Ga₂AsSb(001), with two interfaces", "formula": "Ga48Hf9Zr36As20O102Sb20", "method": "A stack is periodic, with two abrupt interfaces on Ga₂AsSb(001), and has no native oxide, interlayer, hydrogen or fixed charge. Both of the channel's faces end in Ga. The insulator has just enough extra anions to take the electrons of the faces' cut bonds. The channel is an unstrained, ordered cell of eight atoms, and not a random alloy. The insulator was melted and quenched between the faces by the learned potential PET-MAD, with every mass set to 25 u, under restraints that keep the channel whole, its back bonds free of anions, the anions apart and the film unpolarised. Then r²SCAN relaxed it for up to about eight steps at one k-point, with the channel's inner planes held, and lined up the two sides by the potentials at their atoms. The insulator's edges are medians over 6 cells of the glass alone, which PET-MAD quenched and r²SCAN relaxed. They are from PBE0 with 1/ε∞ of exact exchange, in one snapshot of PET-MAD's zero-point and 300 K vibrations. The channel's edges are HSE06's at r²SCAN's lattice, with the valence edge raised as spin–orbit coupling raises r²SCAN's. The code is our DFT code, but for the channel's lattice and spin–orbit shift and the glass's ε∞, which are VASP's.", "check_against_measurements": {"summary": "This method failed its check, against internal photoemission from one group on 12 channels and photoemission from seven groups on silicon. Between channels, a change in the insulator's conduction edge over the channel's valence edge was 0.68 eV off (root mean square), where 0.5 was allowed and predicting no change gives 0.70. A change of insulator was 0.69 eV off for electrons, against 0.64, and 0.87 for holes, against 0.92. Without silica, both were about twice as far off as predicting no change. Against internal photoemission, the conduction edges of insulators other than silica lay 0.5 eV too low on silicon, on average, and 0.5 eV too high on germanium. Barriers for holes were 0.7 eV too high on average, and Al₂O₃'s and HfO₂'s on silicon 0.9 to 2.3 eV too high. Nine of the alloy channels weren't compared, SiGe among them. The channel's gap, which the barrier for electrons subtracts, is unchecked, as are the density, the permittivity and the bonds.", "properties": {}}, "caveats": ["The potential feels no long-range field, and it sets where the ions near the interface end up, and so the interface's dipole. Melting eight pairs again in r²SCAN moved their mean barriers by up to 0.7 eV, and the standard errors leave that out.", "A stack has a gap if r²SCAN gives it over 0.3 eV at its one k-point. The others are averaged in, and the mean is unsound if they are the majority.", "By our own rule, a cell is partly crystallised if its cations' strongest Bragg peak is over half a perfect crystal's. Glassy ones have 0.15 to 0.4 of it, and some lie between.", "The hybrid's gaps of these glasses can miss those of real films by about 2 eV either way. Silica's is 9.9 eV against a measured 8.9 (Afanas'ev and Stesmans, 2000)."], "this_stack": {"electron_barrier_ev": 1.505, "hole_barrier_ev": 3.613, "r2scan_gap_at_one_k_point_ev": 1.323}, "mean_of_all_stacks": {"electron_barrier_ev": 1.904, "hole_barrier_ev": 3.216, "percent_with_a_gap": 100.0}, "partly_crystallised": false, "strongest_bragg_peak_of_the_cations": 0.201, "mean_atom_of_the_channel_faces": {"bonds_to_insulator_anions": 2.0, "bonds_to_insulator_cations": 0.062, "bonds_along_the_face": 0.0, "share_with_under_four_bonds": 0.0}, "largest_force_left_ev_angstrom": 0.038, "quench_ps": 13.8, "structure_from_learned_potential": {"lattice_angstrom": [[11.814, 0.0, 0.0], [0.0, 11.814, 0.0], [0.0, 0.0, 31.296]], "sites_fractional": [["Ga", 0.0194, 0.981, 0.4642], ["Ga", 0.265, 0.2903, 0.4653], ["Ga", 0.0353, 0.5126, 0.4769], ["Ga", 0.2404, 0.7154, 0.4704], ["Ga", 0.5046, 0.0247, 0.4795], ["Ga", 0.7738, 0.3127, 0.4881], ["Ga", 0.4964, 0.4609, 0.4722], ["Ga", 0.791, 0.7936, 0.4614], ["As", 0.1248, 0.3858, 0.421], ["Sb", 0.3724, 0.1285, 0.4252], ["As", 0.1314, 0.8532, 0.4201], ["Sb", 0.4016, 0.6264, 0.4264], ["As", 0.6315, 0.362, 0.4261], ["Sb", 0.8863, 0.1466, 0.4344], ["As", 0.6323, 0.8988, 0.4282], ["Sb", 0.8894, 0.6216, 0.4254], ["Ga", 0.011, 0.252, 0.378], ["Ga", 0.2404, 0.9974, 0.3781], ["Ga", 0.0096, 0.7451, 0.3741], ["Ga", 0.2506, 0.5107, 0.3782], ["Ga", 0.5108, 0.2472, 0.3774], ["Ga", 0.7528, 0.0186, 0.3813], ["Ga", 0.5209, 0.763, 0.3791], ["Ga", 0.7399, 0.498, 0.3796], ["As", 0.125, 0.125, 0.3303], ["Sb", 0.375, 0.375, 0.3303], ["As", 0.125, 0.625, 0.3303], ["Sb", 0.375, 0.875, 0.3303], ["As", 0.625, 0.125, 0.3303], ["Sb", 0.875, 0.375, 0.3303], ["As", 0.625, 0.625, 0.3303], ["Sb", 0.875, 0.875, 0.3303], ["Ga", 0.0087, 0.0, 0.2831], ["Ga", 0.2413, 0.25, 0.2831], ["Ga", 0.0087, 0.5, 0.2831], ["Ga", 0.2413, 0.75, 0.2831], ["Ga", 0.5087, 0.0, 0.2831], ["Ga", 0.7413, 0.25, 0.2831], ["Ga", 0.5087, 0.5, 0.2831], ["Ga", 0.7413, 0.75, 0.2831], ["As", 0.125, 0.375, 0.2359], ["Sb", 0.375, 0.125, 0.2359], ["As", 0.125, 0.875, 0.2359], ["Sb", 0.375, 0.625, 0.2359], ["As", 0.625, 0.375, 0.2359], ["Sb", 0.875, 0.125, 0.2359], ["As", 0.625, 0.875, 0.2359], ["Sb", 0.875, 0.625, 0.2359], ["Ga", 0.0087, 0.25, 0.1887], ["Ga", 0.2413, 0.0, 0.1887], ["Ga", 0.0087, 0.75, 0.1887], ["Ga", 0.2413, 0.5, 0.1887], ["Ga", 0.5087, 0.25, 0.1887], ["Ga", 0.7413, 0.0, 0.1887], ["Ga", 0.5087, 0.75, 0.1887], ["Ga", 0.7413, 0.5, 0.1887], ["As", 0.125, 0.125, 0.1416], ["Sb", 0.375, 0.375, 0.1416], ["As", 0.125, 0.625, 0.1416], ["Sb", 0.375, 0.875, 0.1416], ["As", 0.625, 0.125, 0.1416], ["Sb", 0.875, 0.375, 0.1416], ["As", 0.625, 0.625, 0.1416], ["Sb", 0.875, 0.875, 0.1416], ["Ga", 0.0127, 0.9922, 0.0926], ["Ga", 0.2453, 0.2488, 0.0951], ["Ga", 0.0003, 0.5051, 0.0897], ["Ga", 0.241, 0.7469, 0.0939], ["Ga", 0.505, 0.0096, 0.0979], ["Ga", 0.7495, 0.2438, 0.0944], ["Ga", 0.5091, 0.5013, 0.0934], ["Ga", 0.7425, 0.7478, 0.0911], ["As", 0.1348, 0.3744, 0.049], ["Sb", 0.3825, 0.1291, 0.0458], ["As", 0.1277, 0.8633, 0.0426], ["Sb", 0.3784, 0.6326, 0.0458], ["As", 0.6306, 0.3693, 0.0496], ["Sb", 0.8821, 0.1173, 0.0454], ["As", 0.6156, 0.8879, 0.0538], ["Sb", 0.8721, 0.6316, 0.0343], ["Ga", 0.0606, 0.2117, 0.0093], ["Ga", 0.2586, 0.9869, 0.0024], ["Ga", 0.048, 0.7196, 0.9839], ["Ga", 0.2377, 0.5092, 0.0007], ["Ga", 0.5467, 0.2253, 0.0013], ["Ga", 0.7265, 0.999, 0.0032], ["Ga", 0.4681, 0.8089, 0.0056], ["Ga", 0.7323, 0.4817, 0.9957], ["O", 0.2348, 0.9667, 0.6683], ["O", 0.1361, 0.5984, 0.9746], ["O", 0.8026, 0.901, 0.6774], ["Zr", 0.7714, 0.2995, 0.6028], ["O", 0.5137, 0.1806, 0.7585], ["Hf", 0.2878, 0.7039, 0.5818], ["O", 0.3125, 0.3029, 0.7811], ["Zr", 0.5613, 0.1718, 0.69], ["O", 0.614, 0.5264, 0.9576], ["O", 0.3908, 0.32, 0.5736], ["Zr", 0.4462, 0.3662, 0.7402], ["O", 0.0345, 0.8194, 0.6639], ["Zr", 0.5254, 0.4583, 0.5831], ["O", 0.9471, 0.3362, 0.6161], ["O", 0.1969, 0.668, 0.7605], ["O", 0.4229, 0.7606, 0.619], ["O", 0.2631, 0.7864, 0.867], ["Hf", 0.661, 0.5215, 0.6939], ["O", 0.9954, 0.6052, 0.6597], ["O", 0.0504, 0.3925, 0.6969], ["O", 0.8192, 0.3608, 0.8665], ["O", 0.0089, 0.0216, 0.9052], ["O", 0.0995, 0.2587, 0.8025], ["O", 0.6342, 0.1089, 0.9779], ["Zr", 0.1039, 0.8774, 0.8788], ["Zr", 0.9301, 0.6685, 0.8781], ["Hf", 0.972, 0.3744, 0.8329], ["Zr", 0.4351, 0.0406, 0.773], ["Zr", 0.2374, 0.4585, 0.5397], ["Hf", 0.0907, 0.9512, 0.6248], ["O", 0.1355, 0.2015, 0.7234], ["O", 0.7409, 0.6512, 0.6569], ["Zr", 0.2736, 0.1195, 0.6949], ["Zr", 0.4963, 0.1789, 0.5729], ["O", 0.9978, 0.0701, 0.6604], ["O", 0.7706, 0.1409, 0.642], ["O", 0.1441, 0.9989, 0.4985], ["Zr", 0.0334, 0.2483, 0.662], ["Hf", 0.8796, 0.2893, 0.9212], ["O", 0.0126, 0.2567, 0.8771], ["O", 0.9075, 0.8612, 0.8618], ["O", 0.08, 0.9632, 0.8193], ["O", 0.4245, 0.41, 0.8678], ["O", 0.7656, 0.8424, 0.7794], ["O", 0.0311, 0.7654, 0.9247], ["O", 0.3631, 0.8925, 0.9694], ["O", 0.9529, 0.0198, 0.7545], ["O", 0.586, 0.7629, 0.9731], ["O", 0.1664, 0.3845, 0.5941], ["O", 0.5967, 0.6357, 0.5671], ["Zr", 0.1557, 0.3702, 0.7499], ["Zr", 0.6561, 0.8595, 0.7223], ["O", 0.0242, 0.2517, 0.9545], ["Hf", 0.7301, 0.649, 0.7877], ["Zr", 0.8275, 0.8788, 0.5495], ["Zr", 0.6909, 0.9865, 0.6281], ["O", 0.1565, 0.6047, 0.5885], ["O", 0.443, 0.7808, 0.7224], ["O", 0.6793, 0.5218, 0.8332], ["O", 0.7796, 0.2582, 0.5434], ["Hf", 0.2153, 0.6561, 0.8244], ["O", 0.2605, 0.056, 0.7617], ["Zr", 0.8399, 0.9769, 0.9041], ["Zr", 0.0205, 0.5001, 0.5968], ["O", 0.2475, 0.2234, 0.8824], ["Zr", 0.476, 0.4405, 0.9312], ["O", 0.4376, 0.9641, 0.8333], ["O", 0.5655, 0.9307, 0.7704], ["O", 0.0158, 0.4513, 0.7732], ["O", 0.6797, 0.0527, 0.7098], ["O", 0.4978, 0.5319, 0.7271], ["Zr", 0.5924, 0.8818, 0.8343], ["Zr", 0.885, 0.734, 0.6355], ["O", 0.2681, 0.7732, 0.5245], ["O", 0.5924, 0.2986, 0.606], ["O", 0.6206, 0.2376, 0.8563], ["O", 0.735, 0.8117, 0.6023], ["O", 0.6649, 0.6914, 0.7287], ["O", 0.8737, 0.6774, 0.8156], ["Zr", 0.859, 0.0627, 0.7007], ["O", 0.1943, 0.2022, 0.6451], ["Zr", 0.3815, 0.858, 0.6718], ["Hf", 0.5075, 0.5489, 0.8324], ["O", 0.1987, 0.4858, 0.8334], ["O", 0.9019, 0.2295, 0.7081], ["Zr", 0.3818, 0.9175, 0.9], ["O", 0.3799, 0.6233, 0.8001], ["Zr", 0.5972, 0.7071, 0.6227], ["O", 0.7912, 0.4216, 0.6765], ["O", 0.2187, 0.8616, 0.5955], ["O", 0.3434, 0.0964, 0.5722], ["Zr", 0.8838, 0.3943, 0.7296], ["Zr", 0.7479, 0.5688, 0.5404], ["Zr", 0.0934, 0.6977, 0.7013], ["O", 0.3701, 0.5524, 0.5662], ["O", 0.892, 0.6239, 0.5827], ["O", 0.5374, 0.2824, 0.9438], ["O", 0.9534, 0.8706, 0.5922], ["O", 0.1774, 0.5796, 0.4919], ["O", 0.6884, 0.9899, 0.8696], ["O", 0.5927, 0.7103, 0.8194], ["O", 0.4693, 0.0557, 0.91], ["O", 0.355, 0.4065, 0.4892], ["O", 0.5477, 0.5445, 0.6421], ["Zr", 0.695, 0.3509, 0.8199], ["Zr", 0.2207, 0.2171, 0.579], ["O", 0.2229, 0.9911, 0.9016], ["O", 0.7354, 0.0072, 0.5671], ["Zr", 0.6094, 0.142, 0.9086], ["O", 0.8431, 0.3139, 0.7879], ["O", 0.7932, 0.9226, 0.9587], ["O", 0.1661, 0.1063, 0.9796], ["O", 0.4929, 0.592, 0.8939], ["Zr", 0.1246, 0.1464, 0.9154], ["O", 0.5276, 0.8194, 0.8904], ["O", 0.5767, 0.866, 0.6613], ["O", 0.068, 0.7388, 0.8353], ["O", 0.5324, 0.4019, 0.7955], ["O", 0.2637, 0.7159, 0.6822], ["O", 0.8968, 0.8981, 0.4895], ["O", 0.7941, 0.1458, 0.9161], ["O", 0.1253, 0.0709, 0.5802], ["O", 0.3386, 0.4467, 0.962], ["O", 0.406, 0.9424, 0.5107], ["O", 0.8144, 0.3859, 0.9636], ["Zr", 0.0973, 0.0965, 0.7796], ["O", 0.5452, 0.0845, 0.6287], ["O", 0.7597, 0.7394, 0.5174], ["O", 0.1974, 0.2837, 0.5197], ["O", 0.7551, 0.5024, 0.7525], ["O", 0.2893, 0.4654, 0.7271], ["O", 0.5521, 0.136, 0.5171], ["Zr", 0.2594, 0.9569, 0.539], ["Hf", 0.3571, 0.6332, 0.7335], ["Zr", 0.2863, 0.3421, 0.8428], ["O", 0.5948, 0.3367, 0.7038], ["O", 0.3954, 0.2403, 0.6914], ["O", 0.5815, 0.4616, 0.5219], ["O", 0.428, 0.0197, 0.705], ["O", 0.781, 0.6828, 0.9061], ["O", 0.9824, 0.5129, 0.8696], ["Zr", 0.6196, 0.6846, 0.9226], ["O", 0.035, 0.4675, 0.5342], ["Zr", 0.9388, 0.8443, 0.7945], ["O", 0.9901, 0.7599, 0.7446], ["O", 0.8113, 0.4647, 0.497], ["O", 0.7246, 0.4601, 0.5886]]}, "structure_after_r2scan": {"lattice_angstrom": [[11.814, 0.0, 0.0], [0.0, 11.814, 0.0], [0.0, 0.0, 31.296]], "sites_fractional": [["Ga", 0.0106, 0.9755, 0.4652], ["Ga", 0.2565, 0.2826, 0.4642], ["Ga", 0.0248, 0.51, 0.4752], ["Ga", 0.2324, 0.7135, 0.4702], ["Ga", 0.4955, 0.0179, 0.4791], ["Ga", 0.7634, 0.3052, 0.4893], ["Ga", 0.4852, 0.4563, 0.4706], ["Ga", 0.7818, 0.7889, 0.4605], ["As", 0.1196, 0.3836, 0.4203], ["Sb", 0.3675, 0.1242, 0.4246], ["As", 0.1249, 0.8504, 0.4205], ["Sb", 0.396, 0.6263, 0.4269], ["As", 0.6249, 0.3563, 0.4265], ["Sb", 0.8828, 0.1443, 0.4358], ["As", 0.627, 0.8968, 0.4278], ["Sb", 0.8818, 0.6197, 0.4247], ["Ga", 0.0072, 0.2484, 0.3779], ["Ga", 0.2363, 0.9941, 0.3779], ["Ga", 0.0056, 0.7412, 0.3738], ["Ga", 0.2484, 0.5089, 0.3784], ["Ga", 0.5066, 0.2434, 0.3769], ["Ga", 0.7505, 0.0172, 0.3815], ["Ga", 0.5181, 0.7596, 0.3789], ["Ga", 0.7345, 0.4931, 0.3796], ["As", 0.125, 0.125, 0.3303], ["Sb", 0.375, 0.375, 0.3303], ["As", 0.125, 0.625, 0.3303], ["Sb", 0.375, 0.875, 0.3303], ["As", 0.625, 0.125, 0.3303], ["Sb", 0.875, 0.375, 0.3303], ["As", 0.625, 0.625, 0.3303], ["Sb", 0.875, 0.875, 0.3303], ["Ga", 0.0087, 0.0, 0.2831], ["Ga", 0.2413, 0.25, 0.2831], ["Ga", 0.0087, 0.5, 0.2831], ["Ga", 0.2413, 0.75, 0.2831], ["Ga", 0.5087, 0.0, 0.2831], ["Ga", 0.7413, 0.25, 0.2831], ["Ga", 0.5087, 0.5, 0.2831], ["Ga", 0.7413, 0.75, 0.2831], ["As", 0.125, 0.375, 0.2359], ["Sb", 0.375, 0.125, 0.2359], ["As", 0.125, 0.875, 0.2359], ["Sb", 0.375, 0.625, 0.2359], ["As", 0.625, 0.375, 0.2359], ["Sb", 0.875, 0.125, 0.2359], ["As", 0.625, 0.875, 0.2359], ["Sb", 0.875, 0.625, 0.2359], ["Ga", 0.0087, 0.25, 0.1887], ["Ga", 0.2413, 0.0, 0.1887], ["Ga", 0.0087, 0.75, 0.1887], ["Ga", 0.2413, 0.5, 0.1887], ["Ga", 0.5087, 0.25, 0.1887], ["Ga", 0.7413, 0.0, 0.1887], ["Ga", 0.5087, 0.75, 0.1887], ["Ga", 0.7413, 0.5, 0.1887], ["As", 0.125, 0.125, 0.1416], ["Sb", 0.375, 0.375, 0.1416], ["As", 0.125, 0.625, 0.1416], ["Sb", 0.375, 0.875, 0.1416], ["As", 0.625, 0.125, 0.1416], ["Sb", 0.875, 0.375, 0.1416], ["As", 0.625, 0.625, 0.1416], ["Sb", 0.875, 0.875, 0.1416], ["Ga", 0.0096, 0.9933, 0.0928], ["Ga", 0.2417, 0.2518, 0.095], ["Ga", 0.9983, 0.5056, 0.0899], ["Ga", 0.238, 0.7485, 0.0937], ["Ga", 0.5013, 0.0125, 0.0981], ["Ga", 0.7472, 0.2448, 0.0948], ["Ga", 0.5065, 0.5032, 0.0938], ["Ga", 0.7406, 0.7483, 0.0915], ["As", 0.1282, 0.3743, 0.0479], ["Sb", 0.3739, 0.1276, 0.0457], ["As", 0.1172, 0.8603, 0.0424], ["Sb", 0.3731, 0.631, 0.0454], ["As", 0.6228, 0.3658, 0.05], ["Sb", 0.8738, 0.1146, 0.0454], ["As", 0.6094, 0.8855, 0.0547], ["Sb", 0.8646, 0.6276, 0.0336], ["Ga", 0.0485, 0.2115, 0.0093], ["Ga", 0.2457, 0.9865, 0.0033], ["Ga", 0.035, 0.7157, 0.9826], ["Ga", 0.2299, 0.5104, 0.0003], ["Ga", 0.5375, 0.2219, 0.002], ["Ga", 0.7181, 0.9946, 0.0035], ["Ga", 0.4572, 0.8111, 0.0067], ["Ga", 0.7211, 0.4785, 0.9962], ["O", 0.2166, 0.9585, 0.6686], ["O", 0.1309, 0.6009, 0.9732], ["O", 0.7838, 0.8955, 0.6763], ["Zr", 0.7566, 0.2967, 0.6047], ["O", 0.4916, 0.1712, 0.7595], ["Hf", 0.2734, 0.6945, 0.582], ["O", 0.2891, 0.2979, 0.7824], ["Zr", 0.5398, 0.1631, 0.6914], ["O", 0.5983, 0.5275, 0.9602], ["O", 0.3793, 0.3096, 0.5733], ["Zr", 0.4228, 0.3589, 0.7404], ["O", 0.0184, 0.8062, 0.6611], ["Zr", 0.5101, 0.4519, 0.5817], ["O", 0.9347, 0.3303, 0.6155], ["O", 0.1802, 0.6622, 0.76], ["O", 0.4074, 0.749, 0.6197], ["O", 0.2443, 0.7819, 0.8663], ["Hf", 0.6401, 0.5099, 0.6919], ["O", 0.9757, 0.5928, 0.6587], ["O", 0.033, 0.3847, 0.6961], ["O", 0.7952, 0.347, 0.8643], ["O", 0.991, 0.0182, 0.9031], ["O", 0.0722, 0.2494, 0.8009], ["O", 0.6214, 0.1025, 0.9786], ["Zr", 0.0856, 0.8726, 0.8774], ["Zr", 0.9112, 0.6643, 0.8762], ["Hf", 0.9463, 0.3667, 0.8313], ["Zr", 0.4147, 0.0294, 0.7732], ["Zr", 0.2231, 0.4518, 0.5367], ["Hf", 0.0742, 0.942, 0.623], ["O", 0.1178, 0.1943, 0.7224], ["O", 0.7256, 0.6398, 0.6563], ["Zr", 0.2554, 0.1114, 0.6944], ["Zr", 0.4881, 0.1705, 0.572], ["O", 0.9859, 0.0609, 0.6598], ["O", 0.7628, 0.1285, 0.6395], ["O", 0.1366, 0.9915, 0.4991], ["Zr", 0.0194, 0.2396, 0.6609], ["Hf", 0.8609, 0.282, 0.9204], ["O", 0.9946, 0.257, 0.877], ["O", 0.8918, 0.8569, 0.8597], ["O", 0.0652, 0.9546, 0.8174], ["O", 0.408, 0.4076, 0.8683], ["O", 0.7545, 0.8328, 0.7733], ["O", 0.0139, 0.7598, 0.923], ["O", 0.3476, 0.889, 0.9702], ["O", 0.9355, 0.0106, 0.7534], ["O", 0.5731, 0.7736, 0.9719], ["O", 0.155, 0.3788, 0.5918], ["O", 0.5801, 0.6308, 0.5666], ["Zr", 0.135, 0.3623, 0.7502], ["Zr", 0.6394, 0.8559, 0.7218], ["O", 0.004, 0.2447, 0.9545], ["Hf", 0.7139, 0.646, 0.7837], ["Zr", 0.8079, 0.8731, 0.5482], ["Zr", 0.6741, 0.9796, 0.6276], ["O", 0.1402, 0.5996, 0.5885], ["O", 0.4144, 0.7807, 0.7238], ["O", 0.6638, 0.5115, 0.8263], ["O", 0.7659, 0.2539, 0.5451], ["Hf", 0.1982, 0.6509, 0.8237], ["O", 0.2416, 0.0481, 0.7604], ["Zr", 0.8234, 0.9689, 0.9034], ["Zr", 0.0082, 0.4922, 0.5949], ["O", 0.2286, 0.2203, 0.8829], ["Zr", 0.4654, 0.435, 0.9314], ["O", 0.416, 0.9564, 0.8336], ["O", 0.5501, 0.9245, 0.7713], ["O", 0.9945, 0.4431, 0.7724], ["O", 0.6638, 0.0495, 0.7094], ["O", 0.4771, 0.5239, 0.7257], ["Zr", 0.5687, 0.8738, 0.8358], ["Zr", 0.8683, 0.7232, 0.6336], ["O", 0.2575, 0.7671, 0.5253], ["O", 0.5784, 0.2937, 0.6059], ["O", 0.5969, 0.2261, 0.8568], ["O", 0.7204, 0.8024, 0.6019], ["O", 0.6344, 0.6882, 0.7268], ["O", 0.8544, 0.6748, 0.8141], ["Zr", 0.8435, 0.0552, 0.6989], ["O", 0.1806, 0.1982, 0.6444], ["Zr", 0.3621, 0.8508, 0.6709], ["Hf", 0.4939, 0.5446, 0.8314], ["O", 0.1801, 0.4821, 0.8333], ["O", 0.8865, 0.2211, 0.7065], ["Zr", 0.3607, 0.9098, 0.9017], ["O", 0.3638, 0.6186, 0.8001], ["Zr", 0.582, 0.7004, 0.6223], ["O", 0.7652, 0.402, 0.6731], ["O", 0.208, 0.854, 0.5963], ["O", 0.3363, 0.0884, 0.5725], ["Zr", 0.8658, 0.3871, 0.7262], ["Zr", 0.7319, 0.5627, 0.5391], ["Zr", 0.0766, 0.6855, 0.6993], ["O", 0.3536, 0.5433, 0.5651], ["O", 0.8779, 0.6161, 0.5811], ["O", 0.5267, 0.2774, 0.9443], ["O", 0.9349, 0.8682, 0.5908], ["O", 0.1671, 0.5773, 0.4906], ["O", 0.6683, 0.9784, 0.8708], ["O", 0.5789, 0.7044, 0.8183], ["O", 0.4516, 0.0466, 0.9108], ["O", 0.3446, 0.4005, 0.4882], ["O", 0.5302, 0.5365, 0.6407], ["Zr", 0.6701, 0.336, 0.8187], ["Zr", 0.2142, 0.2122, 0.5783], ["O", 0.2033, 0.9847, 0.9026], ["O", 0.7069, 0.9964, 0.5656], ["Zr", 0.5916, 0.1327, 0.9098], ["O", 0.8151, 0.3108, 0.784], ["O", 0.7844, 0.9175, 0.9591], ["O", 0.1523, 0.1051, 0.9796], ["O", 0.4891, 0.5832, 0.893], ["Zr", 0.1068, 0.1418, 0.9157], ["O", 0.5029, 0.8084, 0.8901], ["O", 0.5583, 0.8598, 0.6606], ["O", 0.0503, 0.7311, 0.8342], ["O", 0.5086, 0.3934, 0.7955], ["O", 0.2461, 0.7032, 0.6805], ["O", 0.8854, 0.8935, 0.4897], ["O", 0.7764, 0.1376, 0.9151], ["O", 0.1195, 0.0624, 0.5806], ["O", 0.3279, 0.4431, 0.9615], ["O", 0.3988, 0.9355, 0.5111], ["O", 0.7956, 0.3848, 0.9604], ["Zr", 0.0779, 0.0887, 0.7782], ["O", 0.5316, 0.0807, 0.6297], ["O", 0.7455, 0.7331, 0.5159], ["O", 0.1885, 0.275, 0.5188], ["O", 0.7493, 0.5092, 0.7452], ["O", 0.2677, 0.4589, 0.7279], ["O", 0.5407, 0.1337, 0.5153], ["Zr", 0.2516, 0.9495, 0.5396], ["Hf", 0.3386, 0.6275, 0.7332], ["Zr", 0.2695, 0.34, 0.844], ["O", 0.5735, 0.3287, 0.7053], ["O", 0.3749, 0.235, 0.6924], ["O", 0.5688, 0.4568, 0.521], ["O", 0.4109, 0.0146, 0.7042], ["O", 0.7624, 0.6847, 0.9041], ["O", 0.9561, 0.506, 0.8676], ["Zr", 0.6052, 0.682, 0.9245], ["O", 0.0262, 0.4617, 0.5322], ["Zr", 0.9248, 0.8377, 0.7923], ["O", 0.9769, 0.7521, 0.7429], ["O", 0.7999, 0.4576, 0.4977], ["O", 0.7085, 0.4561, 0.5878]]}, "definitions": "The barrier for holes is the channel's valence edge less the insulator's, and that for electrons is the insulator's conduction edge less the channel's. By our own rule, the glass's valence edge passes over one filled level for every 20 anions, which in oxides usually puts it 0.2 to 0.7 eV under the highest, and with nitrogen can put it further. Its conduction edge passes over up to as many empty levels that are spread over fewer than ten atoms.", "run_times": ["r²SCAN and HSE06 on the channel's crystal in our DFT code (8 atoms): 91 s on 16 vCPUs (AMD EPYC).", "melt, quench and vibrations of the glass with PET-MAD, 6 runs (105 atoms): 776 to 2,480 s each on 4 vCPUs (AMD EPYC, Intel Xeon).", "r²SCAN relaxation of the glass in our DFT code, 6 runs (105 atoms): 126 to 591 s each on 16 vCPUs (AMD EPYC, Intel Xeon).", "levels of the glass in our DFT code, once with HSE06 and twice with dielectric-dependent PBE0, 6 runs (105 atoms): 230 to 538 s each on 16 vCPUs (AMD EPYC, Intel Xeon).", "melt and quench of the insulator on the channel with PET-MAD, 10 runs (235 atoms): 645 to 1,316 s each on 16 vCPUs (AMD EPYC, Intel Xeon).", "r²SCAN relaxation of the stack in our DFT code, 10 runs (235 atoms): 306 to 740 s each on 16 vCPUs (AMD EPYC, Intel Xeon)."]}